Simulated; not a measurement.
{"property": "core-level binding energies and their shifts (XPS)", "surface": "bare β-Si₃N₄(0001)", "species": "SiMe4 (tetramethylsilane), after a reaction on the surface. It is split into C4H9Si (bonded to the surface's Si) and 3 × H (bonded to the surface's N). Within the adsorbate 3 C–H bonds opened.", "structure_from": "r²SCAN+rVV10 in our DFT code relaxed it, after a search with a learned potential. That search was for the whole adsorbate and met this product on the way, so other products may lie lower, and the barrier to it wasn't calculated. In that functional it lies at -7.72 eV from the clean slab and the free adsorbate.", "series": ["Core levels of the products of the adsorption of trimethylsilyl compounds, Me3SiX, on bare β-Si₃N₄(0001), changing the group X", "Core levels of the products of the adsorption of the methylchlorosilanes on bare β-Si₃N₄(0001), changing the number of Cl", "Core levels of the products of the adsorption of the methylsilanes on bare β-Si₃N₄(0001), changing the number of methyl groups", "Core levels of the products of the adsorption of the compounds SiX4 on bare β-Si₃N₄(0001), changing the ligands", "Core levels of the products of the adsorption of SiMe4 on β-Si₃N₄(0001), changing how the surface is ended"], "slab": "The slab was cut from the bulk crystal, with five atomic planes. Its lowest layers are held at the bulk's places, and their cut bonds are capped with H. Its top was annealed with the learned potential PET-MAD-S 1.6, and r²SCAN+rVV10 then chose among several forms. Here its cell has 46 Si, 60 N, 30 H and 4 C in all, on 1.50 nm², which makes 0.67 of the added species per nm². This is the cleaved face, whose threefold Si and twofold N atoms have states in the gap. The crystal's own narrow channels run straight through the slab, to its held back. The clean face is metastable, as a rearranged form of a slab of 123 atoms lies about 1.5 eV lower in r²SCAN+rVV10.", "definition": "A binding energy is the energy that takes one electron out of that atom's core shell, with the other electrons relaxed and the nuclei held, as in the main line of an X-ray photoelectron spectrum (XPS). It counts from the clean face's vacuum level, with the substrate's own lines held where they are on the clean face, as spectra are aligned in practice. A measured spectrum counts from the sample's Fermi level, and so lies several eV lower, so it's the distances between the lines here, the substrate's included, that compare with one. A shift is this line less the other, so that a positive one is a higher binding energy. Its initial-state part is the change in the depth of the shell's Kohn–Sham level without a hole, and its final-state part is the rest, which is negative where the hole is better screened. Satellites, multiplets and vibrations are left out.", "method": "Plane-wave PAW DFT in VASP 6.6.1, in r²SCAN, HSE06 and PBEsol, all on that one structure, with a cutoff of 450 eV, real-space projectors, Gaussian smearing of 0.05 eV, the Γ point, and the Coulomb kernel cut off across the vacuum. The PAW files are Si_GW, N_GW, H and C. Each energy is the difference of two self-consistent total energies, with and without the hole (ΔSCF). The hole is spherical and has no spin, and the rest of the core is frozen. The runs have no spin. The electron leaves the slab. Our own classical correction turns the thin slab, with a hole in every cell, into a thick solid with one hole. It treats the hole as a charge in a layered dielectric (after Komsa and Pasquarello, Phys. Rev. Lett. 110, 095505, 2013), whose permittivity is the slab's own answer to a field in r²SCAN. With a hole the bands' fillings are held, with few or no empty bands, so VASP's warnings of too few bands and of their order are expected. The energy is minimised until a step gains under 3 meV, or for at most 16 steps (twice, if those still gain over 30), in PBEsol from the ground state's orbitals, and then in each other functional from the last one's. That aims at the state which grows out of the ground state, though where the hole pulls an empty level down, electrons can drift into it. Charges are Bader's, from critic2, and count the hole's own. They're only a rough guide to a shift, since a hole makes its atom's basin swell, and the border between two atoms of one element moves easily. So a species' gain of Bader electrons overstates what the hole draws from the slab, most of all where its atom is bonded to the surface. A bond here is a distance within about 0.4 Å of the sum of two covalent radii. For H that is 0.3 Å, so a line's fragment may be named without an H that bridges to the surface.", "scale": "The calculation gives only differences, so each functional is made to match one measured line of each element, which no shift depends on: Si 2p3/2 at 107.1 eV in SiH4 gas (our estimate from the 107.3 eV that Ozaki et al., 2016 give for Si 2p, which we take for the doublet's centre); C 1s at 290.84 eV in CH4 gas (as given by Wang and Chong, 2025); N 1s at 405.52 eV in NH3 gas (as given by Jana and Herbert, 2023).", "known_errors": "Our lab check was on OH, water and small molecules on oxides, half of them on TiO₂. r²SCAN missed 14 measured shifts between two lines of one element in one sample by 0.30 eV on average, or 11% of their mean size (HSE06 by 0.31 eV and PBEsol by 0.29 eV), and by 1.1 at most, and had the right sign in 14 of the 14 of 0.2 eV or more. It missed 4 distances between lines of unlike elements by 0.34 eV on average, or 0.16% (HSE06 by 0.26 eV and PBEsol by 0.53 eV), and by 0.5 at most. That met our own marks. It had no case like this one, with such a species on this sort of substrate, so these values' errors may be larger. On the molecules by which we chose the PAW files, r²SCAN's shifts differed on average from those of all-electron PySCF, whose whole core relaxes, by 0.18 eV for Si (7%; 6 molecules; 0.11 eV in the final-state part alone), 0.05 eV for C (1%; 10 molecules; 0.03 eV in the final-state part alone) and 0.04 eV for N (1%; 8 molecules; 0.02 eV in the final-state part alone). In tests on a few insulators and semiconductors, a line moved by 0.03 eV on average and 0.16 at most with the holes twice as far apart, at the same coverage (21 holes, in PBEsol); by 0.03 eV on average and 0.10 at most with a thicker slab (9 holes, in PBEsol); by 0.01 eV on average and 0.08 at most with a finer k-mesh (15 holes, in PBEsol); by 0.03 eV on average and 0.13 at most with a cutoff of 600 eV and exact projectors (9 holes, in r²SCAN). Between our thin slabs of one compound, the distance of the substrate's own lines from each other varies by up to about 0.4 eV (0.7 in SrTiO₃). No shift of a surface species from a free molecule was checked against measurements, and such a one also has the error of the face's vacuum level. The lines are for this coverage, and include the field of the species in the other cells. In three PBEsol tests outside metals, a quarter of the coverage moved a line by 0.14 to 0.37 eV, or 14 to 27% of the species' change to the vacuum level. A line also depends on its structure: bonds 0.02 Å shorter moved one molecule's Hf 4f by 0.22 eV.", "substrate": {"about": "Its own lines are of a hole on one atom near the clean slab's middle, which is only 3 Å under its outermost atoms, moved by their initial-state shifts to the mean of that element's atoms there.", "binding_energy_eV": {"Si 2p3/2": {"r²SCAN": 106.81, "HSE06": 106.81, "PBEsol": 106.73}, "N 1s": {"r²SCAN": 402.64, "HSE06": 402.66, "PBEsol": 402.81}}, "standard_deviation_of_those_atoms'_levels_in_r²SCAN_eV": {"Si": 0.15, "N": 0.25}, "electronic_permittivity_in_the_slab's_middle_in_r²SCAN": 4.2, "change_of_the_vacuum_level_from_the_clean_face's_in_r²SCAN_eV": -0.84}, "lines": [{"line": "Si 2p3/2", "atom": "Si1", "which_is": "Si in C4H9Si, bonded to 4 C", "atoms_like_it_with_itself": 1, "bond_lengths_ang": {"C": [1.88, 1.92, 1.92, 1.92]}, "height_over_the_clean_face's_outermost_heavy_atom_ang": 1.9, "binding_energy_eV": {"r²SCAN": 106.18, "HSE06": 106.19, "PBEsol": 106.23}, "shifts": [{"from": "the substrate's own line", "eV": {"r²SCAN": -0.63, "HSE06": -0.62, "PBEsol": -0.5}, "initial-state_part_in_r²SCAN_eV": -0.69, "final-state_part_in_r²SCAN_eV": 0.06}, {"from": "free SiMe4's Si bonded to 4 C", "eV": {"r²SCAN": 0.48, "HSE06": 0.47, "PBEsol": 0.49}, "initial-state_part_in_r²SCAN_eV": 1.85, "final-state_part_in_r²SCAN_eV": -1.37}], "in_r²SCAN": {"bader_charge_without_and_with_the_hole_e": [2.74, 1.59], "species'_gain_of_bader_electrons_with_the_hole": 0.25, "correction_for_the_hole's_images_already_included_eV": 2.2}}, {"line": "C 1s", "atom": "C2", "which_is": "C in C4H9Si, bonded to 2 H and Si, and to Si of the surface", "atoms_like_it_with_itself": 3, "bond_lengths_ang": {"H": [1.09, 1.1], "Si": [1.92], "surface Si": [1.86]}, "height_over_the_clean_face's_outermost_heavy_atom_ang": 1.4, "binding_energy_eV": {"r²SCAN": 289.41, "HSE06": 289.46, "PBEsol": 289.57}, "shifts": [{"from": "free SiMe4's C bonded to 3 H and Si", "eV": {"r²SCAN": -0.32, "HSE06": -0.3, "PBEsol": -0.23}, "initial-state_part_in_r²SCAN_eV": 1.39, "final-state_part_in_r²SCAN_eV": -1.71}], "in_r²SCAN": {"bader_charge_without_and_with_the_hole_e": [-1.38, -1.67], "species'_gain_of_bader_electrons_with_the_hole": 0.27, "correction_for_the_hole's_images_already_included_eV": 2.13}}, {"line": "C 1s", "atom": "C3", "which_is": "C in C4H9Si, bonded to 3 H and Si", "atoms_like_it_with_itself": 1, "bond_lengths_ang": {"H": [1.09, 1.09, 1.09], "Si": [1.88]}, "height_over_the_clean_face's_outermost_heavy_atom_ang": 3.8, "binding_energy_eV": {"r²SCAN": 289.82, "HSE06": 289.83, "PBEsol": 289.92}, "shifts": [{"from": "free SiMe4's C bonded to 3 H and Si", "eV": {"r²SCAN": 0.08, "HSE06": 0.08, "PBEsol": 0.12}, "initial-state_part_in_r²SCAN_eV": 1.1, "final-state_part_in_r²SCAN_eV": -1.02}], "in_r²SCAN": {"bader_charge_without_and_with_the_hole_e": [-0.65, -1.39], "species'_gain_of_bader_electrons_with_the_hole": 0.21, "correction_for_the_hole's_images_already_included_eV": 2.45}}, {"line": "Si 2p3/2", "atom": "Si4", "which_is": "surface Si bonded to 3 N, and to C of the species", "atoms_like_it_with_itself": 3, "bond_lengths_ang": {"N": [1.7, 1.75, 1.82], "species C": [1.86]}, "height_over_the_clean_face's_outermost_heavy_atom_ang": -0.2, "binding_energy_eV": {"r²SCAN": 107.06, "HSE06": 107.08, "PBEsol": 106.98}, "shifts": [{"from": "the substrate's own line", "eV": {"r²SCAN": 0.25, "HSE06": 0.27, "PBEsol": 0.26}, "initial-state_part_in_r²SCAN_eV": 0.18, "final-state_part_in_r²SCAN_eV": 0.07}], "in_r²SCAN": {"bader_charge_without_and_with_the_hole_e": [2.99, 2.64], "correction_for_the_hole's_images_already_included_eV": 1.95}}, {"line": "N 1s", "atom": "N5", "which_is": "surface N bonded to H and 2 Si", "atoms_like_it_with_itself": 3, "bond_lengths_ang": {"H": [1.01], "Si": [1.7, 1.7]}, "height_over_the_clean_face's_outermost_heavy_atom_ang": -0.4, "binding_energy_eV": {"r²SCAN": 403.19, "HSE06": 403.19, "PBEsol": 403.3}, "shifts": [{"from": "the substrate's own line", "eV": {"r²SCAN": 0.55, "HSE06": 0.53, "PBEsol": 0.49}, "initial-state_part_in_r²SCAN_eV": 0.01, "final-state_part_in_r²SCAN_eV": 0.54}], "in_r²SCAN": {"bader_charge_without_and_with_the_hole_e": [-1.97, -1.55], "correction_for_the_hole's_images_already_included_eV": 1.91}}], "agreement_of_the_functionals": {"shifts_whose_sign_they_agree_on": 5, "shifts_whose_sign_they_disagree_on": 0, "other_shifts_within_0.1_eV_of_zero_in_one_or_more": 1, "their_mean_span": "0.06 eV, or 16% of the shifts' mean size"}, "clean_face's_top_atoms'_binding_energies_in_r²SCAN_eV": ["N bonded to 3 Si, 0.0 Å deep: 404.16", "Si bonded to 3 N, 0.5 Å deep: 107.24", "N bonded to 2 Si, 0.2 Å deep: 401.74", "Si bonded to 4 N, 1.6 Å deep: 106.64", "N bonded to 3 Si, 1.7 Å deep: 402.12", "N bonded to 3 Si, 1.7 Å deep: 402.98"], "structure": {"about": "In Å, with z along the outward normal. The atoms with lines are numbered, and the rest of the species and the slab's nearest atoms follow.", "cell_ang": [[13.158, 0.0, 0.0], [-6.579, 11.395, 0.0], [0.0, 0.0, 22.0]], "atoms": ["Si1 0.00 0.00 0.00", "C2 -1.75 0.66 -0.45", "C3 0.00 0.00 1.88", "Si4 -2.56 0.17 -2.04", "N5 -2.10 -1.45 -2.24", "C 0.30 -1.84 -0.45", "H -0.57 -2.44 -0.18", "H 1.07 -2.13 0.29", "H -2.38 0.14 0.29", "H -1.83 1.71 -0.18", "H -0.73 -0.71 2.28", "H -0.25 0.99 2.27", "H 0.98 -0.28 2.27", "C 1.44 1.18 -0.45", "H 2.40 0.73 -0.18", "H 1.32 1.99 0.29", "H -2.26 -2.08 -1.46", "Si -1.51 -2.27 -3.60", "N -2.16 0.98 -3.55", "N -4.36 0.02 -1.88", "Si 1.43 2.13 -2.05", "Si 1.13 -2.30 -2.04", "H -0.67 3.00 -1.46", "H 2.93 -0.92 -1.46", "N -2.20 -3.83 -3.57", "N -0.21 2.54 -2.24", "N 2.31 -1.09 -2.24", "N -1.94 -1.39 -5.05", "N 0.23 -2.36 -3.55", "Si -5.17 1.46 -2.34", "N 2.17 -3.79 -1.88", "N 2.19 3.77 -1.88", "N -4.57 -2.37 -3.61", "Si -2.65 0.19 -5.03", "Si -1.21 2.44 -3.60", "Si -5.23 -1.38 -2.39", "N 1.93 1.38 -3.55", "N -4.37 2.82 -2.10", "N -0.26 -5.20 -2.10", "N 4.63 2.37 -2.10"]}, "run_times": ["the ground state of a slab in VASP, in PBEsol and then r²SCAN and then HSE06, with its answer to a field (140 atoms): 1,502 s on 16 vCPUs (Intel Xeon).", "a core hole of a slab in VASP, in PBEsol and then r²SCAN and then HSE06, 5 runs (140 atoms): 685 to 2,101 s each on 16 vCPUs (AMD EPYC, Intel Xeon)."]}